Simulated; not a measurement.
{"formula": "CsRbCa2P2", "space_group": "P4mm", "property": "electric field gradients and quadrupole couplings", "method": {"name": "r²SCAN+rVV10", "program": "dft", "known_error": "In our tests on 74 crystals, 83 quadrupole couplings of various elements lay typically 10% from the measured ones, and within 25% four times in five, though small ones can be far off."}, "notes": ["The gradients are for atoms at rest. Vzz is the tensor's principal value of largest size. A coupling is the size of eQVzz/h, for the isotope's tabulated quadrupole moment Q (Stone, IAEA, INDC(NDS)-0833, 2021). A site's number counts its element's sites in the structure's order.", "The remaining notes are on the crystal's structure and ground state.", "The gap in r²SCAN+rVV10 is typically 20 to 30% too narrow, by our tests."], "structure": {"cell": {"a": 5.036, "c": 7.876}, "sites": [["Cs", "1a", 0, 0, 0], ["Rb", "1b", 0.5, 0.5, 0.2498], ["Ca", "2c", 0.5, 0, 0.6233], ["P", "1a", 0, 0, 0.4459], ["P", "1b", 0.5, 0.5, 0.8022]], "relaxed_in": "r²SCAN+rVV10", "starting_structure": "a calculated one from the Open Quantum Materials Database"}, "values": {"sites": {"Cs": {"Vzz_1e21_V_per_m2": -3.4, "asymmetry": 0.0, "isotope": "133Cs", "quadrupole_coupling_size_MHz": 0.282, "highest_NQR_line_MHz": 0.06}, "Rb": {"Vzz_1e21_V_per_m2": -2.04, "asymmetry": 0.0, "Vzz_axis": "along c (towards a neighbouring P)", "isotope": "87Rb", "quadrupole_coupling_size_MHz": 6.59, "highest_NQR_line_MHz": 3.29}, "Ca": {"Vzz_1e21_V_per_m2": 2.47, "asymmetry": 0.06, "isotope": "43Ca", "quadrupole_coupling_size_MHz": 2.44, "highest_NQR_line_MHz": 0.522}, "P1": {"Vzz_1e21_V_per_m2": 0.82, "asymmetry": 0.0}, "P2": {"Vzz_1e21_V_per_m2": 1.71, "asymmetry": 0.0}}}, "ground_state": {"method": "r²SCAN+rVV10", "program": "dft", "energy_above_hull_meV_per_atom": 4, "magnetic_order": "none"}, "run_times": {"this_property": ["r²SCAN+rVV10 single point with electric field gradients (6 atoms, 192 k-points): 22 s on 4 vCPUs (Intel Xeon)."]}}